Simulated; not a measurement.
{"formula": "ThIr2Si2", "space_group": "P4/nmm", "property": "electric field gradients and quadrupole couplings", "method": {"name": "r²SCAN", "program": "dft", "known_error": "These runs use's own PAW data, which differ from the ground state's."}, "notes": ["The gradients are for atoms at rest. Vzz is the tensor's principal value of largest size. A coupling is the size of eQVzz/h, for the isotope's tabulated quadrupole moment Q (Stone, IAEA, INDC(NDS)-0833, 2021). A site's number counts its element's sites in the structure's order.", "Spin–orbit coupling is left out, which can move the gradients at and beside Th and Ir. In our tests it moved some heavy elements' by next to nothing, and Bi's in Bi₂Se₃ by over half.", "We haven't compared a gradient at Th with measurement, so the known error doesn't cover it."], "caution": "Some of these results are doubtful; see the notes after them.", "values": {"sites": {"Th": {"Vzz_1e21_V_per_m2": 15.9, "asymmetry": 0.0, "isotope": "229Th", "quadrupole_coupling_size_MHz": 1193, "highest_NQR_line_MHz": 358}, "Ir1": {"Vzz_1e21_V_per_m2": -7.73, "asymmetry": 0.0, "Vzz_axis": "along c", "isotope": "191Ir", "quadrupole_coupling_size_MHz": 153, "highest_NQR_line_MHz": 76.3}, "Ir2": {"Vzz_1e21_V_per_m2": 2.49, "asymmetry": 0.0, "Vzz_axis": "along c (towards a neighbouring Si)", "isotope": "191Ir", "quadrupole_coupling_size_MHz": 49.0, "highest_NQR_line_MHz": 24.5}, "Si1": {"Vzz_1e21_V_per_m2": -2.42, "asymmetry": 0.0}, "Si2": {"Vzz_1e21_V_per_m2": -1.51, "asymmetry": 0.0}}}, "structure": {"origin_choice": 2, "cell": {"a": 4.18, "c": 9.923}, "sites": [["Th", "2c", 0.25, 0.25, 0.2567], ["Ir", "2a", 0.75, 0.25, 0], ["Ir", "2c", 0.25, 0.25, 0.6263], ["Si", "2b", 0.75, 0.25, 0.5], ["Si", "2c", 0.25, 0.25, 0.8701]], "relaxed_in": "r²SCAN", "starting_structure": "a calculated one from the Materials Project"}, "ground_state": {"method": "r²SCAN", "program": "dft", "energy_above_hull_meV_per_atom": 0, "magnetic_order": "none"}, "notes_on_the_results": {"notes": ["By Löwdin's projections in the DFT code, Ir1's d orbitals hold 8.04 electrons, and dxy + dx²−y² − (dxz + dyz)/2 − dz² is −0.18, with z along the axis of Vzz; Ir2's d orbitals hold 8.07 electrons, and dxy + dx²−y² − (dxz + dyz)/2 − dz² is −0.05, with z along the axis of Vzz. These counts move charge from anions to cations, so they compare only between sites with like neighbours, and to about 0.03 electron. A positive imbalance makes Vzz more positive, but uneven p orbitals, which aren't counted, often outweigh it.", "The gradient at Ir1 and Ir2 is less sure than the known error says.", "At Th, Si1 and Si2, a coarser mesh of k-points may change the gradient by up to a quarter, or by 0.04 × 10²¹ V/m² where it is small."]}, "run_times": {"this_property": ["r²SCAN single point with electric field gradients (10 atoms, 2,352 k-points): 2.0 min on 4 vCPUs (Intel Xeon).", "r²SCAN single point with electric field gradients on a coarser k-mesh as a check (10 atoms, 1,152 k-points): 58 s on 4 vCPUs (Intel Xeon).", "r²SCAN single point (10 atoms, 576 k-points): 30 s on 4 vCPUs (AMD EPYC).", "Together these used 14 vCPU-minutes."]}}